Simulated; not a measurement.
{"formula": "FePt2Au", "space_group": "R-3m", "property": "plasma frequency and Fermi velocity", "method": {"name": "r²SCAN", "program": "The DFT code and BoltzTraP2 26.3.1", "known_error": "In our tests on 28 metals, its plasma frequencies missed the measured ones by 13% in the median and were mostly too high, most of all in the magnets Fe and FeSn, at 1.7 and 2.6 times the measured."}, "notes": ["BoltzTraP2 interpolated the bands from 438 irreducible k-points. The sums over the Fermi surface are at 300 K, without spin–orbit coupling. The plasma frequency is Drude's, unscreened. All electrons are taken to have one mean free path λ, which isn't calculated. Correlations that make electrons heavier are left out.", "These are the figures of the magnetic order that is given, and can change much with that order.", "The remaining notes are on the crystal's structure and ground state.", "r²SCAN puts the magnetic metals Cr, Fe and Co too low in energy beside many of their compounds, so one that has been made can seem unstable, most of all where that element is among its competing phases.", "r²SCAN can give a metal moments that are too large, or that the real one lacks, and can choose the wrong order."], "caution": "The crystal's structure or ground state is in some doubt; see the notes after the results.", "values": {"plasma_frequency_eV": 6.17, "rms_fermi_velocity_1e5_m_per_s": 6.21, "resistivity_times_mean_free_path_1e-16_ohm_m2": 8.71, "lowest_plasma_frequency_eV": 3.25, "highest_plasma_frequency_eV": 7.2, "resistivity_times_mean_free_path_along_best_axis_1e-16_ohm_m2": 6.68, "resistivity_times_mean_free_path_along_worst_axis_1e-16_ohm_m2": 22.3}, "structure": {"cell": {"a": 2.783, "c": 27.306}, "sites": [["Fe", "3a", 0, 0, 0], ["Pt", "6c", 0, 0, 0.2577], ["Au", "3b", 0, 0, 0.5]], "relaxed_in": "r²SCAN", "starting_structure": "a calculated one from the Alexandria database"}, "ground_state": {"method": "r²SCAN", "program": "dft", "energy_above_hull_meV_per_atom": 79, "magnetic_order": "antiferromagnetic", "kind_of_order_is_decided_in_this_method": false}, "notes_on_the_results": {"notes": ["The plasma frequency is 7.20 eV in the ab plane and 3.25 along c, with a root mean square of 6.17. On their own k-mesh, these sums have 0.58 states per eV and atom at the Fermi level.", "The resistivity times λ is 6.68 × 10⁻¹⁶ Ω m² in the ab plane and 22.3 along c, with a harmonic mean of 8.71.", "The remaining notes are on the crystal's structure and ground state.", "The magnetic order is undecided, since the lowest states are too close to rank with confidence."]}, "run_times": {"this_property": ["r²SCAN single point with band energies, 5 runs (8 atoms, 1,728 k-points, spin-polarised): from 23 s (bands at 66 k-points) to 44 s (bands at 320 k-points) on 16 vCPUs (AMD EPYC), summing to 3.0 min.", "BoltzTraP2, band interpolation and Boltzmann transport, 3 runs (8 atoms, 22 bands): from 14 s (66 irreducible k-points) to 24 s (438 irreducible k-points) on 4 vCPUs (AMD EPYC), summing to 55 s.", "Together these used 52 vCPU-minutes."]}}